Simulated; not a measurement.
{"series": "Se on Sb's site in different crystals", "what_changes": "the host, in order of its band gap", "about": "These values are gathered from the members' own records, and the series may have further members that aren't given here. A pair of members is compared in the methods that have both. The methods disagree on it if two put it in opposite orders, each by more than any stated margin, and it's otherwise too close to tell if one is within that margin. Signs are counted likewise. A percentage is null where the mean size is within the margin. Agreement between methods doesn't show that they're right.", "quantities": [{"quantity": "the donor level, at which it stops being positive, in eV below the conduction-band bottom", "methods_and_checks": ["Each member is one guest atom in a supercell at one k-point, corrected for the cell's size, and usually by a larger cell in r²SCAN, which in narrow gaps has four. With VASP its structures were searched for in PBEsol and relaxed in r²SCAN, with rVV10 where that is named. The hybrids HSE06 and DD-RSH-CAM, in our DFT code, start mainly from those and from each other's, and r²SCAN's levels are set against HSE06's band edges, so the three aren't independent. Spin–orbit coupling is left out. Where an element has several sites, members may be on different ones. A value that isn't settled is left out, and the members' own records have further doubts. On 104 measured levels r²SCAN was 14% of the gap off on average, which passed our mark. It missed on 3d metals on a site and in Ge. On 105 measured levels HSE06 was 13% of the gap off on average, which passed our mark. It missed on 3d metals on a site, on interstitials and in Ge. On 98 measured levels DD-RSH-CAM was 16% of the gap off on average, which passed our mark. It missed on 3d metals on a site, on interstitials, in Ge, on single acceptors, on interstitial hydrogen and on 3d metals. The tests of the method as it's run here weren't blind: the calculation, and our rules for which values count, were refined after results on those cases had been seen, though nothing was fitted to them. In earlier blind tests against measurement, all three passed our mark on hydrogen and missed it on single donors, and r²SCAN passed it on 3d metals and missed it on single acceptors. A level in the gap is never negative, so the tally of signs says nothing here."], "members": [{"member": "InSb (F-43m)", "note": "A hydrogen-like model gives it in each method.", "r²SCAN+rVV10": 0.0, "HSE06": 0.0, "DD-RSH-CAM": 0.0}, {"member": "GaSb (F-43m)", "note": "A hydrogen-like model gives it in HSE06. It has no larger supercell.", "r²SCAN+rVV10": 0.02, "HSE06": 0.0, "DD-RSH-CAM": 0.09}, {"member": "GaAlSb2 (P-4m2)", "note": "A hydrogen-like model gives it in r²SCAN+rVV10 and HSE06. A spread carrier makes it less sure in DD-RSH-CAM.", "r²SCAN+rVV10": 0.01, "HSE06": 0.01, "DD-RSH-CAM": 0.07}, {"member": "Al2SbAs (P-4m2)", "note": "A hydrogen-like model gives it in each method.", "r²SCAN+rVV10": 0.02, "HSE06": 0.02, "DD-RSH-CAM": 0.02}, {"member": "Al4Sb3As (P-43m)", "note": "A hydrogen-like model gives it in each method.", "r²SCAN+rVV10": 0.02, "HSE06": 0.02, "DD-RSH-CAM": 0.02}, {"member": "Al8SbAs7 (F-43m)", "note": "A hydrogen-like model gives it in each method.", "r²SCAN": 0.03, "HSE06": 0.03, "DD-RSH-CAM": 0.03}, {"member": "AlSb (F-43m)", "r²SCAN+rVV10": 0.2, "HSE06": 0.2, "DD-RSH-CAM": 0.24}], "agreement": {"margin": 0.05, "all methods": {"on_each_member's_sign": {"agree": 1, "disagree": 0, "too_close_to_tell": 6}, "on_each_pair's_order": {"agree": 6, "disagree": 0, "too_close_to_tell": 15}}, "DD-RSH-CAM against HSE06": {"on_each_member's_sign": {"agree": 1, "disagree": 0, "too_close_to_tell": 6}, "on_each_pair's_order": {"agree": 6, "disagree": 0, "too_close_to_tell": 15}, "mean_difference": 0.0271, "mean_absolute_difference_as_percent_of_the_mean_size": null, "mean_absolute_difference_in_changes_between_members_as_percent_of_their_mean_size": 64.2}, "r²SCAN+rVV10 against HSE06": {"on_each_member's_sign": {"agree": 1, "disagree": 0, "too_close_to_tell": 5}, "on_each_pair's_order": {"agree": 5, "disagree": 0, "too_close_to_tell": 10}, "mean_difference": 0.00333, "mean_absolute_difference_as_percent_of_the_mean_size": null, "mean_absolute_difference_in_changes_between_members_as_percent_of_their_mean_size": 9.3}}}, {"quantity": "formation energy from the elements at 0 K, with the Fermi level in mid-gap, in eV", "methods_and_checks": ["The guest comes from its element at 0 K, and any atom that it replaces returns to its own, so no compound limits their chemical potentials. The Fermi level is in the middle of HSE06's gap, and each method has its own lowest charge there. The elements have r²SCAN's structures and magnetic orders in each method, but for weak moments and moves worth under 0.05 eV, and any change that r²SCAN found in a larger supercell is added in each. Unless it's noted otherwise, the r²SCAN and rev-vdW-DF2 values are VASP's, shifted by our DFT code's difference from it on single points in r²SCAN. The HSE06 value comes from the same code and supercells as its levels, with no dispersion forces. The rev-vdW-DF2 value comes from single points in VASP on r²SCAN's structures and spins, at each charge within 0.5 eV of the lowest in r²SCAN. HSE06's and rev-vdW-DF2's formation energies haven't been checked against measurements."], "members": [{"member": "InSb (F-43m)", "r²SCAN+rVV10": -0.74, "HSE06": -0.68, "rev-vdW-DF2": -0.79}, {"member": "GaSb (F-43m)", "note": "It has no larger supercell."}, {"member": "GaAlSb2 (P-4m2)", "r²SCAN+rVV10": -0.46, "HSE06": -0.41, "rev-vdW-DF2": -0.56}, {"member": "Al2SbAs (P-4m2)", "r²SCAN+rVV10": -1.07, "HSE06": -0.99, "rev-vdW-DF2": -1.12}, {"member": "Al4Sb3As (P-43m)", "r²SCAN+rVV10": -0.79, "HSE06": -0.71, "rev-vdW-DF2": -0.85}, {"member": "Al8SbAs7 (F-43m)", "r²SCAN": -1.49, "HSE06": -1.41, "rev-vdW-DF2": -1.51}, {"member": "AlSb (F-43m)", "r²SCAN+rVV10": -0.42, "HSE06": -0.31, "rev-vdW-DF2": -0.49}]}]}